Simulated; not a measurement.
{"formula": "MgTi2Ir2", "space_group": "P4/mbm", "property": "Mössbauer parameters", "of": {"nucleus": "193Ir"}, "method": {"name": "r²SCAN", "program": "dft", "known_error": "These runs use's own PAW data, which differ from the ground state's."}, "notes": ["Spin–orbit coupling is left out, which can move the gradients at and beside Ir. In our tests it moved some heavy elements' by next to nothing, and Bi's in Bi₂Se₃ by over half.", "Where the asymmetry is near 1, the signs and Vzz's axis say little."], "values": {"sites": {"Ir": {"isomer_shift_mm_per_s": 1.69, "quadrupole_splitting_mm_per_s": 1.2, "Vzz_1e21_V_per_m2": 6.8, "asymmetry": 0.95, "Vzz_axis": "at right angles to c"}}}, "structure": {"cell": {"a": 7.458, "c": 2.939}, "sites": [["Mg", "2a", 0, 0, 0], ["Ti", "4h", 0.1532, 0.6532, 0.5], ["Ir", "4g", 0.3579, 0.8579, 0]], "relaxed_in": "r²SCAN", "starting_structure": "a calculated one from the Alexandria database"}, "ground_state": {"method": "r²SCAN", "program": "dft", "energy_above_hull_meV_per_atom": 32, "magnetic_order": "none"}, "notes_on_the_results": {"notes": ["The parameters are for atoms at rest. Velocities are for the γ ray of 73 keV. The splitting has the sign of eQVzz, for the ground level's tabulated quadrupole moment Q of +751 mb (Stone, IAEA, INDC(NDS)-0833, 2021).", "By Löwdin's projections in the DFT code, Ir's d orbitals hold 8.12 electrons, and dxy + dx²−y² − (dxz + dyz)/2 − dz² is −0.14, with z along the axis of Vzz. These counts move charge from anions to cations, so they compare only between sites with like neighbours, and to about 0.03 electron. A positive imbalance makes Vzz more positive, but uneven p orbitals, which aren't counted, often outweigh it.", "The isomer shift is against Ir metal, from the density at the nucleus by a straight line that is fitted to the measured shifts of 7 sites. So few sites make the known error itself unsure, and five of them are complex ions, which we calculated in salts of our own choice."]}, "run_times": {"this_property": ["r²SCAN single point with electric field gradients (10 atoms, 2,430 k-points): 72 s on 4 vCPUs (Intel Xeon).", "r²SCAN single point with electric field gradients on a coarser k-mesh as a check (10 atoms, 1,080 k-points): 57 s on 4 vCPUs (Intel Xeon).", "r²SCAN single point (10 atoms, 550 k-points): 23 s on 4 vCPUs (AMD EPYC).", "Together these used 10 vCPU-minutes."]}}